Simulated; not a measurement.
{"formula": "PdRuF6", "space_group": "R-3", "property": "electronic permittivity and Born charges", "method": {"name": "HSE06 perturbation theory, with the ions held, on the structure from r²SCAN, in its magnetic order and averaged over that order's domains", "program": "dft", "known_error": "In our tests of HSE06 on 15 magnetic insulators, beside four in which it gave no value or didn't finish, the electronic permittivity was typically 6% from the measured one, and no crystal's mean error was much over 10%, except in two compounds of Eu, whose values were 20 and 51% too high, but no tested crystal had a moment on a 4d or 5d metal."}, "notes": ["The indices and the reflectance, at normal incidence, hold well below the gap and above the vibrations, and the polarisability is by Clausius and Mossotti's relation. A single permittivity is a mean over directions, and the single index and the reflectance follow from the mean electronic permittivity. The principal indices are listed lowest first, and the birefringence is their spread.", "Tensors have x along a and y in the plane of a and b, and a Born tensor is that of the atom at its site's listed position, with a row for each direction of the field.", "The structure's stability wasn't tested in HSE06.", "The remaining notes are on the crystal's structure and ground state.", "r²SCAN can choose the wrong magnetic order, or give one to a crystal that really has none."], "caution": "Some of these results are doubtful; see the notes after them.", "values": {"electronic_permittivity": 3.3, "refractive_index": 1.82, "principal_refractive_indices": [1.791, 1.791, 1.865], "birefringence": 0.074, "reflectance_below_the_gap": 0.084, "electronic_polarisability_Å3_per_formula_unit": 10.9, "electronic_permittivity_tensor": [[3.21, 0, 0], [0, 3.21, 0], [0, 0, 3.48]], "born_charges_e": [{"site": "Pd", "mean": 2.69, "tensor": [[2.57, -0.38, 0], [0.38, 2.57, 0], [0, 0, 2.95]]}, {"site": "Ru", "mean": 4.28, "tensor": [[4.15, 0.75, 0], [-0.75, 4.15, 0], [0, 0, 4.54]]}, {"site": "F", "mean": -1.16, "tensor": [[-0.59, 0.2, 0.17], [0.32, -1.64, -0.99], [0.24, -0.97, -1.25]]}]}, "structure": {"cell": {"a": 5.048, "c": 14.259}, "sites": [["Pd", "3a", 0, 0, 0], ["Ru", "3b", 0, 0, 0.5], ["F", "18f", -0.0066, 0.3052, 0.579]], "relaxed_in": "r²SCAN", "starting_structure": "a calculated one, made by putting other elements into a structure from the Materials Project or the Crystallography Open Database and relaxing it with the learned potential PET-OMat"}, "ground_state": {"method": "r²SCAN", "program": "dft", "energy_above_hull_meV_per_atom": 0, "magnetic_order": "antiferromagnetic", "kind_of_order_is_decided_in_this_method": false}, "notes_on_the_results": {"notes": ["Where the gap without exact exchange is narrow or closed, as it is here, HSE06's electronic permittivity can be far off.", "The remaining notes are on the crystal's structure and ground state.", "The magnetic order is undecided, since the states that were compared may fill their orbitals differently.", "In its magnetic order, a distortion strains the crystal by up to 0.4% and shifts atoms by up to 0.02 Å, which is averaged out in the structure that is given.", "Without a U, the gap in r²SCAN of a compound with moments on an open d shell can be several times too narrow.", "The ground state leaves out spin–orbit coupling, which is strong on Ru, and can change or remove the moments, and with them the order and any gap."]}, "run_times": {"this_property": ["HSE06 single point (16 atoms, 36 k-points, spin-polarised): 39 s on 16 vCPUs (AMD EPYC).", "HSE06 DFPT permittivity and Born charges with their ground state (16 atoms, 36 k-points, further k-points of its own for the field's response, spin-polarised): 8.4 min on 32 vCPUs (AMD EPYC).", "Together these used 4.7 vCPU-hours."]}}